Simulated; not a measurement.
{"formula": "CaSiO3", "space_group": "C2/c", "property": "point defect", "of": {"defect": "P on Si's site", "site": ["Si", "4e", 0, 0.8407, 0.25]}, "method": {"name": "HSE06 supercell at one k-point, with the atoms held where r²SCAN left them after a search in PBEsol, and corrected for its size", "program": "VASP 6.6.1, with our DFT code for the band gap and the permittivities, and pydefect 0.10.1 for the correction", "known_error": "Twenty donors' levels were 0.13 eV from measured ones on average, but the eight deeper than 0.1 eV were 0.3 off and the worst 1.2."}, "notes": ["Only the nearest neighbours are listed, so longer bonds may be left out.", "The remaining notes are on the crystal's structure and ground state.", "A real form can lie above another if it is made at high pressure or temperature. DFT can also misrank two forms, as r²SCAN puts rutile above anatase, and hcp Co above bcc.", "The gap in r²SCAN is typically 20 to 30% too narrow, by our tests."], "caution": "Some of these results are doubtful; see the notes after them.", "values": {"host_band_gap_eV": 6.54, "stable_charges": [1, -1], "transition_levels": [{"charges": "+1/-1", "above_valence_band_eV": 4.88, "below_conduction_band_eV": 1.66}]}, "structure": {"cell": {"a": 11.806, "b": 6.846, "c": 10.513, "beta": 111.26}, "sites": [["Ca", "4c", 0.25, 0.25, 0], ["Ca", "8f", 0.0869, 0.2407, 0.499], ["Si", "4e", 0, 0.8407, 0.25], ["Si", "8f", 0.1281, 0.4528, 0.2447], ["O", "4e", 0, 0.3581, 0.25], ["O", "8f", 0.0499, 0.0558, 0.8948], ["O", "8f", 0.1116, 0.3061, 0.7477], ["O", "8f", 0.1277, 0.4043, 0.096], ["O", "8f", 0.2293, 0.3989, 0.3876]], "relaxed_in": "r²SCAN", "starting_structure": "a measured one from the Crystallography Open Database"}, "ground_state": {"method": "r²SCAN", "program": "our DFT code", "energy_above_hull_meV_per_atom": 17, "magnetic_order": "none"}, "notes_on_the_results": {"notes": ["Charges from +1 to −1 were calculated, in a supercell of 90 atoms whose images lie 10.5 Å apart. There, at one mean-value k-point, away from Γ, VASP relaxed 13 defect structures with PBEsol, and then, with r²SCAN, the best at each charge that the defect held. A relaxation stops, often at its first step in the second functional, once it is predicted to gain under 4 meV more in the first or 8 meV in the second, and that gain is counted. One that runs out of steps may have up to 50 meV left. The size correction (after Kumagai and Oba) uses a static permittivity of 7.6 to 10.4 by axis. Of two sites it is on the one that is lowest at a charge of +1, by 0.08 eV in PBEsol. Its other charges were started only there, and on another site its levels may differ.", "VASP then ran HSE06 on four of the defect's structures and on the perfect cell, with the atoms held. Those are the states that were stable in r²SCAN or might become so, and the hybrid hasn't tested any other charge. The valence-band top is the perfect cell's highest level, moved by r²SCAN's step from its k-point to the true top, and the gap of 6.5 eV is HSE06's by our DFT code.", "As the Fermi level rises through the gap, the defect's charge goes from +1 to −1. (+1/−1) lies 4.88 eV above the valence-band top and 1.66 eV below the conduction-band bottom. It takes more than one electron at once (negative U), and there the charge 0 lies 1.41 eV higher.", "Counting from the valence-band top, the study from r²SCAN's energies, in the same gap, has (+1/−1) at 4.78 eV.", "At a charge of +1, it has 4 O at 1.50 to 1.58 Å, where Si had 4 O at 1.59 to 1.66 Å. At a charge of −1, it has 3 O at 1.57 to 1.70 Å, where Si had 4 O at 1.59 to 1.66 Å (of which 1 O is now 3.22 Å away), and lies 1.1 Å off the site.", "HSE06 often makes so wide a gap too narrow, by a few tenths of an eV or, in the widest, by over 2 eV, so levels may lie further from one edge or both than is given, and one just inside the true gap may be missed.", "The remaining notes are on the crystal's structure and ground state.", "The crystal lies 17 meV per atom above another structure of this formula, a measured one (COD 9005777) in space group P-1."]}, "run_times": {"this_property": ["Our DFT code, r²SCAN single point (30 atoms, 24 k-points): 11 s on 4 vCPUs (AMD EPYC).", "Our DFT code, HSE06 single point with band energies (30 atoms, 15 k-points, bands at 1 k-point): 64 s on 16 vCPUs (AMD EPYC).", "Our DFT code, r²SCAN single point with band energies (30 atoms, 63 k-points, bands at 4 k-points): 11 s on 16 vCPUs (AMD EPYC).", "Our DFT code, r²SCAN DFPT Γ-point phonons, permittivity and Born charges with their ground state (30 atoms, 24 k-points, further k-points of its own for the field's response): 6 s on one H100 GPU.", "pydefect, finite-size charge corrections, 17 runs: 2 to 3 s each on 4 vCPUs (AMD EPYC), summing to 42 s.", "Its runs, timed or not, include those on the perfect crystal, and the semilocal search for the defect's structures."]}}